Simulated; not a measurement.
{"formula": "LiBi2Cl7", "space_group": "P-1", "property": "electric field gradients and quadrupole couplings", "method": {"name": "r²SCAN+rVV10", "program": "dft", "known_error": "In our tests on 74 crystals, 83 quadrupole couplings of various elements lay typically 10% from the measured ones, and within 25% four times in five, though small ones can be far off."}, "notes": ["The gradients are for atoms at rest. Vzz is the tensor's principal value of largest size. A coupling is the size of eQVzz/h, for the isotope's tabulated quadrupole moment Q (Stone, IAEA, INDC(NDS)-0833, 2021, and for Bi arXiv:2503.19488). A site's number counts its element's sites in the structure's order. The gradients are calculated with harder PAW data than usual, which can change the gradients at elements other than Bi by about a tenth.", "Spin–orbit coupling is left out, which can move the gradients at and beside Bi. In our tests it moved some heavy elements' by next to nothing, and Bi's in Bi₂Se₃ by over half.", "The remaining notes are on the crystal's structure and ground state.", "Without spin–orbit coupling, the gap in r²SCAN+rVV10 of a compound of Pb, Bi or Po can be far wider than the real one, as it is in PbTe and Bi₂Te₃.", "With spin–orbit coupling a gap in r²SCAN+rVV10 is usually too narrow, so it needn't be nearer the real one than the gap without."], "caution": "Some of these results are doubtful; see the notes after them.", "structure": {"cell": {"a": 7.081, "b": 8.301, "c": 10.635, "alpha": 74.56, "beta": 71.06, "gamma": 74.08}, "sites": [["Li", "2i", 0.1777, 0.39, 0.3838], ["Bi", "2i", 0.0851, 0.2523, 0.9614], ["Bi", "2i", 0.1925, 0.8736, 0.3281], ["Cl", "2i", 0.1227, 0.9676, 0.8385], ["Cl", "2i", 0.1824, 0.5929, 0.5212], ["Cl", "2i", 0.1957, 0.5623, 0.8681], ["Cl", "2i", 0.2177, 0.6231, 0.1845], ["Cl", "2i", 0.2288, 0.0719, 0.4817], ["Cl", "2i", 0.338, 0.1542, 0.1174], ["Cl", "2i", 0.4235, 0.2389, 0.7075]], "relaxed_in": "r²SCAN+rVV10", "starting_structure": "a calculated one from the Open Quantum Materials Database"}, "values": {"sites": {"Li": {"Vzz_1e21_V_per_m2": -0.073, "asymmetry": 0.4, "isotope": "7Li", "quadrupole_coupling_size_MHz": 0.071, "highest_NQR_line_MHz": 0.036}, "Bi1": {"Vzz_1e21_V_per_m2": 5.14, "asymmetry": 0.57, "Vzz_axis": "at 44° to its shortest bond (to Cl)", "isotope": "209Bi", "quadrupole_coupling_size_MHz": 52.5, "highest_NQR_line_MHz": 8.51}, "Bi2": {"Vzz_1e21_V_per_m2": -17.0, "asymmetry": 0.55, "Vzz_axis": "at 18° to its shortest bond (to Cl)", "isotope": "209Bi", "quadrupole_coupling_size_MHz": 173, "highest_NQR_line_MHz": 28.2}, "Cl1": {"Vzz_1e21_V_per_m2": 5.47, "asymmetry": 0.81, "isotope": "35Cl", "quadrupole_coupling_size_MHz": 10.8, "highest_NQR_line_MHz": 5.97}, "Cl2": {"Vzz_1e21_V_per_m2": 11.1, "asymmetry": 0.13, "isotope": "35Cl", "quadrupole_coupling_size_MHz": 21.9, "highest_NQR_line_MHz": 11.0}, "Cl3": {"Vzz_1e21_V_per_m2": -10.0, "asymmetry": 0.69, "isotope": "35Cl", "quadrupole_coupling_size_MHz": 19.8, "highest_NQR_line_MHz": 10.7}, "Cl4": {"Vzz_1e21_V_per_m2": -6.69, "asymmetry": 0.62, "isotope": "35Cl", "quadrupole_coupling_size_MHz": 13.2, "highest_NQR_line_MHz": 7.02}, "Cl5": {"Vzz_1e21_V_per_m2": 8.83, "asymmetry": 0.69, "isotope": "35Cl", "quadrupole_coupling_size_MHz": 17.4, "highest_NQR_line_MHz": 9.38}, "Cl6": {"Vzz_1e21_V_per_m2": 9.39, "asymmetry": 0.8, "isotope": "35Cl", "quadrupole_coupling_size_MHz": 18.5, "highest_NQR_line_MHz": 10.2}, "Cl7": {"Vzz_1e21_V_per_m2": 16.0, "asymmetry": 0.49, "isotope": "35Cl", "quadrupole_coupling_size_MHz": 31.5, "highest_NQR_line_MHz": 16.4}}}, "ground_state": {"method": "r²SCAN+rVV10", "program": "dft", "energy_above_hull_meV_per_atom": 46, "magnetic_order": "none"}, "notes_on_the_results": {"notes": ["By Löwdin's projections, Bi1's p orbital along the axis of Vzz holds 0.59 electrons, and the two across it 0.61 each on average; Bi2's p orbital along the axis of Vzz holds 0.62 electrons, and the two across it 0.60 each on average. These counts move charge from anions to cations, so they compare only between sites with like neighbours, and to about 0.03 electron. In our tests an imbalance of under 0.2 electron followed the gradient poorly.", "Where the asymmetry is near 1, Vzz's sign and axis say little."]}, "run_times": {"this_property": ["r²SCAN+rVV10 single point with electric field gradients (20 atoms, 72 k-points, 800 eV cutoff): 69 s on 16 vCPUs (Intel Xeon).", "r²SCAN+rVV10 single point (20 atoms, 72 k-points): 19 s on 16 vCPUs (AMD EPYC).", "Together these used 23 vCPU-minutes."]}}